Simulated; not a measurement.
{"material": "amorphous As₂₁In₁₇Se₅₆S₆", "nominal_atomic_percent": {"As": 21.0, "In": 17.0, "S": 6.0, "Se": 56.0}, "how_its_cells_were_made": "A learned potential (a NEP) cooled 6 melts of about 100 atoms (starting temperature 1200 K) at 0.7 to 2.1 K/ps, under 0.3 GPa, and another, PET-MAD, annealed them. VASP, in r²SCAN+rVV10 without spin, then relaxed each glass's atoms and volume at 0 K. The melts were cooled under a load, which was chosen to bring six trial glasses near their measured densities. So fast a quench leaves more disorder than a real glass has, and the composition may really crystallise or unmix.", "cell": "Number 3 of 6. One cell's values scatter about the glass's.", "atoms_in_the_cell": {"As": 21, "In": 17, "S": 6, "Se": 56}, "structure": {"method": "A learned potential's quench, last relaxed in r²SCAN+rVV10 by our DFT code.", "cubic_cell_side_angstrom": 14.054, "positions_angstrom": {"As": [[1.13, 2.26, 10.42], [3.3, 0.63, 3.94], [8.02, 6.49, 7.28], [3.21, 13.66, 12.01], [12.42, 4.38, 9.32], [0.74, 8.98, 6.18], [0.37, 3.07, 3.39], [6.25, 2.56, 7.76], [6.92, 2.73, 2.88], [6.72, 6.75, 2.92], [7.87, 2.31, 10.96], [9.88, 0.77, 2.72], [6.24, 12.38, 13.68], [9.68, 8.97, 13.51], [6.6, 13.62, 6.05], [6.8, 12.97, 10.07], [13.65, 8.35, 0.42], [6.79, 5.2, 12.61], [12.15, 0.31, 9.1], [10.05, 5.1, 2.91], [2.64, 7.48, 9.84]], "In": [[10.23, 11.45, 10.85], [11.08, 9.09, 7.86], [0.09, 13.22, 3.94], [11.66, 3.32, 5.98], [10.94, 11.34, 1.82], [10.94, 12.79, 5.38], [3.71, 4.81, 3.28], [4.19, 4.4, 9.84], [3.39, 8.49, 2.69], [13.11, 5.35, 1.12], [1.3, 5.12, 6.32], [3.16, 9.72, 12.74], [7.19, 8.27, 10.31], [3.82, 11.26, 5.19], [4.45, 7.46, 6.01], [3.13, 12.17, 1.47], [13.87, 10.85, 9.85]], "S": [[13.16, 7.56, 2.38], [2.46, 6.77, 4.39], [5.89, 5.52, 4.63], [5.59, 11.73, 11.65], [9.11, 5.2, 12.46], [2.16, 3.18, 4.8]], "Se": [[13.01, 10.51, 14.05], [10.83, 12.66, 7.98], [12.83, 6.72, 12.98], [2.08, 13.41, 5.67], [3.77, 5.16, 7.31], [5.04, 10.43, 0.57], [9.48, 9.15, 1.85], [9.4, 7.23, 9.12], [4.99, 13.0, 3.37], [2.48, 5.59, 11.34], [12.54, 11.18, 4.03], [9.71, 3.09, 12.34], [10.49, 3.33, 8.36], [6.47, 8.28, 7.6], [1.05, 8.8, 11.06], [12.98, 2.81, 11.16], [1.91, 10.57, 3.21], [1.39, 4.2, 1.5], [13.95, 3.32, 7.77], [4.54, 0.11, 14.02], [12.4, 13.02, 11.05], [5.16, 12.27, 7.33], [5.42, 9.26, 4.23], [11.71, 9.34, 10.42], [12.03, 6.99, 6.57], [6.56, 5.48, 10.19], [8.99, 12.76, 3.68], [2.86, 9.51, 7.15], [7.91, 1.21, 1.31], [0.7, 0.34, 8.65], [13.41, 10.67, 7.23], [4.48, 8.95, 10.62], [9.36, 9.76, 6.01], [13.22, 4.92, 4.49], [5.35, 1.68, 5.68], [9.31, 7.5, 5.4], [11.4, 13.86, 1.14], [12.43, 0.87, 5.15], [9.35, 3.87, 4.82], [6.27, 2.87, 12.69], [1.81, 11.97, 13.1], [7.45, 8.23, 12.94], [9.3, 11.35, 13.26], [2.02, 7.93, 0.34], [7.89, 0.79, 7.8], [8.09, 11.03, 9.38], [11.31, 3.55, 1.55], [1.53, 0.28, 2.08], [4.58, 1.87, 9.36], [1.49, 1.26, 12.56], [4.76, 2.82, 1.9], [1.83, 12.54, 9.47], [0.12, 7.15, 7.69], [8.29, 0.02, 11.69], [7.87, 4.85, 1.7], [4.83, 6.6, 1.39]]}}, "density": {"method": "The volume that VASP's r²SCAN+rVV10 gave after the learned potential's quench.", "known_error": "It was about 4% under the measured density in 32 chalcogenide glasses and films.", "g_per_cm3": 4.87}, "thermal_conductivity": {"method": "Calculated by the harmonic theory of Allen and Feldman, in r²SCAN+rVV10 without spin, by our plane-wave PAW DFT code. That relaxed the cell's atoms again at its volume, to 0.003 eV/Å, and found its force constants by perturbation theory, at 300 eV and Γ. They were interpolated to 4×4×4 wavevectors, with the long-ranged forces of the Born charges. A mode's diffusivity sums its couplings to the others by the heat flux, and we gave that sum's delta function a Gaussian's standard deviation of 0.42 meV, which is four spacings of the lower half of the modes. The modes have Bose–Einstein statistics, and the structure is frozen at every temperature. Anharmonicity, the long free paths of sound waves, any electrons' heat and a film's interfaces are left out.", "known_error": "It usually reads low, and it failed its check on changes. For about 35 chalcogenide glasses and films at room temperature, it gave a median of about 0.75 of the measured value, and 0.6 to 1.15 for eight in ten. Most bulk selenides read about 0.7, as did Ge₂Sb₂Te₅, the best-measured film, while one laboratory's films and two Te-rich glasses mostly read high. It followed the changes among bulk Ge–Ga–Se glasses, but among like tellurides it did worse than assuming none. Other temperatures are unchecked, and many such glasses soften or crystallise below 600 K.", "cautions": ["Some of these results are doubtful; see the notes after them."], "at_300_k_w_per_m_k": 0.172, "along_x_y_and_z_at_300_k_w_per_m_k": [0.182, 0.177, 0.157], "by_temperature_w_per_m_k": {"100 K": 0.15, "150 K": 0.162, "200 K": 0.168, "250 K": 0.17, "300 K": 0.172, "400 K": 0.173, "500 K": 0.174, "600 K": 0.175}, "notes_on_the_results": {"cautions": ["In this cell, some interpolated modes away from Γ are imaginary, and are left out."]}}, "dielectric_response": {"method": "Perturbation theory in r²SCAN+rVV10 by our DFT code, on one shifted k-point, with the ions' part from the harmonic modes at Γ. One soft mode can dominate that part in a cell.", "known_error": "These weren't checked against measurements, and defect levels in a quenched cell's gap can inflate them. In 99 chalcogenide cells the electronic constant was a median 6% above that of a method in VASP, and the static one 9%.", "electronic_dielectric_constant": 8.42, "static_dielectric_constant": 34.7, "mean_born_charges_e": {"As": 2.1, "In": 3.32, "S": -1.59, "Se": -1.63}}, "notes_on_the_results": {"remarks": ["1 of the 6 melts showed Bragg peaks at first, and ended amorphous only when cooled again, faster."]}, "run_times": ["r²SCAN+rVV10 relaxation, perturbation theory with a field and Allen–Feldman sums in our DFT code (100 atoms): 1,123 s on 16 vCPUs (AMD EPYC)."]}